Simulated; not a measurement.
{"formula": "Sr8Ca2Mg", "space_group": "C2/m", "property": "magnetic moments under pressure", "method": {"name": "r²SCAN, from cells of slightly less and more volume with the shape and atoms relaxed, at 0 K", "program": "dft", "known_error": "In our tests of r²SCAN on three strongly magnetic metals, the net moment's fall with pressure was within 12% of the measured one in two of them, but three times too small in YFe₂, and in 29 crystals whose d ln m/d ln V was 1 or more, another meta-GGA found no magnetic order in half, and typically differed by a factor of two in the rest."}, "caution": "Some of these results are doubtful; see the notes after them.", "structure": {"cell": {"a": 21.807, "b": 6.548, "c": 7.766, "beta": 90.82}, "sites": [["Sr", "4i", 0.0869, 0, 0.4144], ["Sr", "4i", 0.1659, 0, 0.9059], ["Sr", "4i", 0.2731, 0, 0.3534], ["Sr", "4i", 0.4624, 0, 0.2434], ["Ca", "4i", 0.3504, 0, 0.8166], ["Mg", "2a", 0, 0, 0]], "relaxed_in": "r²SCAN", "starting_structure": "a calculated one from the Alexandria database"}, "values": {"log_moment_slope_with_log_volume": null, "hydrostatic_bulk_modulus_GPa": null}, "ground_state": {"method": "r²SCAN", "program": "dft", "energy_above_hull_meV_per_atom": 41, "magnetic_order": "ferromagnetic", "kind_of_order_is_decided_in_this_method": false}, "notes_on_the_results": {"notes": ["Under pressure the cell has a strain that costs next to nothing, so no slope is given.", "Its elastic constants didn't settle whether the structure is mechanically stable, and these results are for it with its symmetry kept.", "The remaining notes are on the crystal's structure and ground state.", "The magnetic order is undecided, since a rougher run with opposed spins, which are slight within the atomic spheres, ended near or below parallel spins and wasn't followed up. DFT often gives a metal weak moments that the real one lacks, so this one's may not be real."]}, "run_times": {"this_property": ["r²SCAN relaxation in a fixed cell, 5 runs (11 atoms, 192 k-points, spin-polarised): from 1.8 min to 5.1 min (both of those: 3 steps) on 16 vCPUs, summing to 16 min."]}}